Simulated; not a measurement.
{"formula": "SiC", "space_group": "P6_3mc", "property": "a dopant's or impurity's charge states, levels and formation energy", "of": {"defect": "Sc on C's site", "site": ["C", "2b", "1/3", "2/3", 0.4381]}, "series": ["Guests on C's site in SiC (P6_3mc)", "Sc on C's site in different crystals"], "results": {"r²SCAN": {"method": {"name": "r²SCAN supercell at one k-point, searched from several starting structures in PBEsol, corrected for its size, and set against HSE06's band edges, with the energies of the states that are stable or nearly so from a larger supercell of 184 atoms", "program": "VASP 6.6.1 for the supercells and the alignment of the band edges, and our DFT code for the host's permittivities, gap in HSE06 and competing phases, with our own scripts for the search, the relaxations and the size correction", "known_error": "As it's run here, 23 levels of single acceptors were 0.20 eV from measured ones on average, or 48% of their mean depth, and mostly too deep. It gave no value for 1 more, which may be the harder ones. The tests of the method as it's run here weren't blind: the calculation, and our rules for which values count, were refined after results on those cases had been seen, though nothing was fitted to them. With earlier builds and no larger supercell, a blind test missed our pass mark on 15 acceptors, whose depths were 0.20 eV from measured ones on average (75% of the mean depth), and mostly too large. Formation energies were checked only for 8 interstitial 3d metals in Si, and were 0.43 eV (16%) from measured ones on average, and mostly too low.", "formation_energies": "They are VASP's, all lowered by 0.13 eV, which is our DFT code's difference from it on single points at a charge of +1, each with its own elements. That is because VASP's PAW files here are lighter."}, "values": {"host_band_gap_in_HSE06_eV": 3.14, "stable_charges": [3, 2, 1, 0], "further_charges_may_be_stable": true, "transition_levels": [{"charges": "+3/+2", "above_valence_band_eV": 0.62, "below_conduction_band_eV": 2.52}, {"charges": "+2/+1", "above_valence_band_eV": 1.07, "below_conduction_band_eV": 2.06}, {"charges": "+1/0", "rests_on": "the carrier's orbital in the distorted cell without it, which avoids self-interaction", "above_valence_band_eV": 2.6, "below_conduction_band_eV": 0.54, "kind": "electron localised at the defect"}], "formation_energy_with_fermi_level_at_valence_band_top_eV": {"+5": 5.82, "+4": 5.34, "+3": 5.34, "+2": 5.96, "+1": 7.04, "0": 9.64, "-1": 12.82, "-2": 16.3}, "formation_energy_with_fermi_level_in_mid_gap_eV": 8.61, "growth_for_these_energies": {"favours_the_defect": "most", "chemical_potentials_from_elements_at_0_K_eV": {"Sc": -1.22, "C": -0.06}, "in_equilibrium_with": ["solid ScSi from the Materials Project"]}, "unpaired_electrons": {"+3": 2, "+2": 1, "+1": 0, "0": 1}}, "bader_charges": {"method": "Bader's partition of r²SCAN's density in our DFT code, on VASP's structures and spins, in units of e. They are usually much smaller than formal charges.", "by_the_cell's_charge": {"+3": {"guest": 1.34, "atom_that_it_replaces": -2.89, "nearest_neighbours": [{"element": "Si", "count": 5, "mean_charge": 2.47, "in_the_perfect_crystal": 2.89}, {"element": "C", "count": 4, "mean_charge": -2.78, "in_the_perfect_crystal": -2.89}]}, "+2": {"guest": 1.27, "atom_that_it_replaces": -2.89, "nearest_neighbours": [{"element": "Si", "count": 5, "mean_charge": 2.37, "in_the_perfect_crystal": 2.89}, {"element": "C", "count": 4, "mean_charge": -2.78, "in_the_perfect_crystal": -2.89}]}, "+1": {"guest": 1.23, "atom_that_it_replaces": -2.89, "nearest_neighbours": [{"element": "Si", "count": 5, "mean_charge": 2.28, "in_the_perfect_crystal": 2.89}, {"element": "C", "count": 4, "mean_charge": -2.77, "in_the_perfect_crystal": -2.89}]}}}, "second_code": {"method": "Our DFT code repeated the stable states in r²SCAN as single points on VASP's structures and spins, with its own PAW files and its own energies of the elements. It then searched each for a lower electronic state, with the spin free and the atoms held. The structures, the band edges, any change in a larger supercell and any hydrogen-like estimate are taken from the first calculation, so those aren't checked. For a localised carrier only the closed shell at its structure was repeated, since its energy is taken from that.", "levels_above_valence_band": {"(+3/+2)": {"VASP_eV": 0.62, "dft_eV": 0.63, "difference_as_percent_of_the_gap": 0.4}, "(+2/+1)": {"VASP_eV": 1.07, "dft_eV": 1.08, "difference_as_percent_of_the_gap": 0.2}, "(+1/0)": {"VASP_eV": 2.6, "dft_eV": 2.6, "difference_as_percent_of_the_gap": -0.1}}, "formation_energy_from_the_elements_in_mid_gap": {"VASP_eV": 7.58, "dft_eV": 7.45, "difference_as_percent": -1.7}, "search_by_charge": {"+3": "It found no state more than 0.05 eV lower.", "+2": "It found no state more than 0.05 eV lower.", "+1": "It found no state more than 0.05 eV lower."}}, "g0w0": {"method": "Our DFT code ran G₀W₀ from r²SCAN, without spin–orbit coupling, on the host's own cell, with a k-mesh of 6×6×2, and on the defect's closed shells, with the supercell's 96 sites and one k-point. A closed shell's quasiparticle gives the level with the atoms held, and our own code corrects that for the cell's size, taking its charge as a point. VASP's energy of the relaxation that follows is added where an electron leaves, and subtracted where one arrives. A level that takes several electrons at once is the mean of its steps. These levels weren't converged in the cell's size or checked against measurements, and a d or f level can depend strongly on the functional from which G₀W₀ starts.", "host's_gap_eV": 3.47, "levels": {"(+2/+1)": {"r²SCAN's_level_as_percent_of_HSE06's_gap": 34, "G₀W₀'s_level_above_its_valence_band_eV": 1.14, "as_percent_of_its_gap": 33, "steps": [{"from_charge": 1, "to_charge": 2, "G₀W₀'s_level_with_the_atoms_held_eV": 0.7, "r²SCAN's_relaxation_energy_eV": 0.43, "change_in_a_larger_supercell_eV": 0.01}]}}}}, "HSE06": {"method": {"name": "HSE06 supercell at one k-point, with the atoms relaxed from where r²SCAN left them after a search in PBEsol, and corrected for its size, with r²SCAN's changes of energy in a larger supercell of 184 atoms", "program": "Our DFT code, after the semilocal runs in VASP 6.6.1, with our own scripts for the search, the relaxations and the size correction", "known_error": "As it's run here, 22 levels of single acceptors were 0.12 eV from measured ones on average, or 29% of their mean depth. It gave no value for 2 more, which may be the harder ones. The tests of the method as it's run here weren't blind: the calculation, and our rules for which values count, were refined after results on those cases had been seen, though nothing was fitted to them."}, "values": {"host_band_gap_eV": 3.14, "stable_charges": [3, 2, 1, 0, -1], "further_charges_may_be_stable": true, "transition_levels": [{"charges": "+3/+2", "above_valence_band_eV": 0.5, "below_conduction_band_eV": 2.64}, {"charges": "+2/+1", "above_valence_band_eV": 0.95, "below_conduction_band_eV": 2.19}, {"charges": "+1/0", "above_valence_band_eV": 2.75, "below_conduction_band_eV": 0.39}, {"charges": "0/-1", "above_valence_band_eV": 2.94, "below_conduction_band_eV": 0.2}], "capture_of_a_carrier": {"charge_before": -1, "captures": "hole", "zero_phonon_line_eV": 2.94, "relaxation_energy_eV": 0.5, "mean_phonon_energy_meV": 46, "huang_rhys_factor": 10.9, "classical_barrier_to_nonradiative_capture_eV": 2.98, "emission_peak_if_radiative_eV": 2.44, "emission_width_at_300_K_eV": 0.42}}}, "DD-RSH-CAM": {"method": {"name": "DD-RSH-CAM supercell at one k-point, with the atoms relaxed from where r²SCAN left them after a search in PBEsol, and corrected for its size, with r²SCAN's changes of energy in a larger supercell of 184 atoms", "program": "Our DFT code, after the semilocal runs in VASP 6.6.1, with our own scripts for the search, the relaxations and the size correction", "known_error": "As it's run here, 20 levels of single acceptors were 0.53 eV from measured ones on average, or 122% of their mean depth, and mostly too deep. We count that as a miss. It gave no value for 4 more, which may be the harder ones. The tests of the method as it's run here weren't blind: the calculation, and our rules for which values count, were refined after results on those cases had been seen, though nothing was fitted to them."}, "values": {"host_band_gap_eV": 3.34, "stable_charges": [4, 3, 2, 1, 0, -1], "further_charges_may_be_stable": true, "transition_levels": [{"charges": "+4/+3", "above_valence_band_eV": 0.11, "below_conduction_band_eV": 3.23}, {"charges": "+3/+2", "above_valence_band_eV": 0.66, "below_conduction_band_eV": 2.68}, {"charges": "+2/+1", "above_valence_band_eV": 1.1, "below_conduction_band_eV": 2.24}, {"charges": "+1/0", "above_valence_band_eV": 2.89, "below_conduction_band_eV": 0.45}, {"charges": "0/-1", "above_valence_band_eV": 3.02, "below_conduction_band_eV": 0.31}], "capture_of_a_carrier": {"charge_before": -1, "captures": "hole", "zero_phonon_line_eV": 3.02, "relaxation_energy_eV": 0.45, "mean_phonon_energy_meV": 46, "huang_rhys_factor": 9.8, "classical_barrier_to_nonradiative_capture_eV": 3.63, "emission_peak_if_radiative_eV": 2.57, "emission_width_at_300_K_eV": 0.4}}}}, "agreement": "The functionals r²SCAN, HSE06 and DD-RSH-CAM agree that this defect can turn positive (a donor level), but not on whether it can also turn negative (an acceptor level): in r²SCAN it is stable at a charge of +3, +2, +1 and 0; in HSE06 at +3, +2, +1, 0 and −1; in DD-RSH-CAM at +4, +3, +2, +1, 0 and −1. A level counts here however deep it is, and needn't dope the crystal. Further charges may be stable in each. Of the levels that can be compared, (+1/0) differs most: r²SCAN, HSE06 and DD-RSH-CAM put it 83%, 88% and 87% of the way up their gaps, and differ by 5% of the gap. These results aren't independent: the hybrids start from r²SCAN's structures and spins, or from each other's, and try no other charge, and r²SCAN takes HSE06's band edges.", "formation_energy_from_the_elements_in_mid_gap": {"about": "The guest comes from its element at 0 K, and any atom that it replaces returns to its own, so no compound limits their chemical potentials. The Fermi level is in the middle of HSE06's gap, and each method has its own lowest charge there. The elements have r²SCAN's structures and magnetic orders in each method, but for weak moments and moves worth under 0.05 eV, and any change that r²SCAN found in a larger supercell is added in each. Unless it's noted otherwise, the r²SCAN and rev-vdW-DF2 values are VASP's, shifted by our DFT code's difference from it on single points in r²SCAN. The HSE06 value comes from the same code and supercells as its levels, with no dispersion forces. The rev-vdW-DF2 value comes from single points in VASP on r²SCAN's structures and spins, at each charge within 0.5 eV of the lowest in r²SCAN. HSE06's and rev-vdW-DF2's formation energies haven't been checked against measurements. HSE06's value rests on elemental Sc, and a hybrid is poorly suited to a metal with partly filled d bands.", "r²SCAN": {"program": "VASP, shifted towards our DFT code", "charge": 1, "energy_eV": 7.45}, "HSE06": {"program": "our DFT code", "charge": 1, "energy_eV": 7.35, "by_charge_with_fermi_level_at_valence_band_top_eV": {"+3": 4.32, "+2": 4.83, "+1": 5.78, "0": 8.53, "−1": 11.46}}, "rev-vdW-DF2": {"program": "VASP, shifted towards our DFT code", "charge": 1, "energy_eV": 6.9}, "agreement": {"on_the_sign": "they agree", "spread_eV": 0.55, "spread_as_percent_of_the_mean_size": 8}}, "explaining_quantities": {"about": "These are for the first supercell, and the charges that came out stable, except those whose energy is only an estimate. Each functional relaxes from the last one's structure, and stops once it's predicted to gain under 8 meV more (16 in r²SCAN, after its first step), so distances may be a few hundredths of an Å off its own minimum, or still the last one's. One k-point can split bonds that should be equal, by as much as 6% for a soft centre in a narrow gap, and so a splitting of that size doesn't show a real distortion. A guest's move off its site may be false too. Orbitals are Kohn–Sham ones at the supercell's one k-point, which misses the band edges, and count from that functional's own valence-band top with no correction for the cell's charge, so they aren't transition levels. The nearest atoms needn't all be bonded.", "host_band_edges_on_r²SCAN's_structure_with_the_mean_potentials_aligned": {"r²SCAN": {"valence_band_top_eV": 0.0, "conduction_band_bottom_eV": 2.61}, "HSE06": {"valence_band_top_eV": -0.48, "conduction_band_bottom_eV": 2.66}}, "host_static_permittivity_in_r²SCAN_principal_values": [9.8, 9.8, 10.4], "r²SCAN": {"moments_and_shares": "within VASP's atomic spheres", "nearest_atoms_of_the_replaced_atom_Å": {"Si": [1.88, 1.88, 1.88, 1.89]}, "by_charge": {"+3": {"nearest_atoms_Å": {"C": [2.19, 2.19, 2.43, 2.43], "Si": [2.3, 2.43, 2.43, 2.49, 2.49, 2.69]}, "guest_off_its_site_Å": 1.52, "largest_move_of_a_host_atom_Å": 0.55, "the_cell's_moment_μB": 2, "moment_on_the_guest_μB": 0.65, "highest_filled_orbital": {"eV": 0.29, "percent_on_the_guest": 40}, "lowest_empty_orbital": {"eV": 1.21, "percent_on_the_guest": 43}}, "+2": {"nearest_atoms_Å": {"C": [2.2, 2.2, 2.43, 2.43], "Si": [2.22, 2.4, 2.4, 2.49, 2.49, 2.69]}, "guest_off_its_site_Å": 1.51, "largest_move_of_a_host_atom_Å": 0.44, "the_cell's_moment_μB": 1, "moment_on_the_guest_μB": 0.3, "highest_filled_orbital": {"eV": 0.58, "percent_on_the_guest": 40}, "lowest_empty_orbital": {"eV": 1.37, "percent_on_the_guest": 42}}, "+1": {"nearest_atoms_Å": {"C": [2.19, 2.2, 2.46, 2.46], "Si": [2.22, 2.35, 2.35, 2.49, 2.5, 2.68]}, "guest_off_its_site_Å": 1.47, "largest_move_of_a_host_atom_Å": 0.43, "the_cell's_moment_μB": 0, "highest_filled_orbital": {"eV": 0.81, "percent_on_the_guest": 38}, "lowest_empty_orbital": {"eV": 2.61, "percent_on_the_guest": 51}}, "0": {"nearest_atoms_Å": {"C": [2.22, 2.22, 2.46, 2.46], "Si": [2.22, 2.33, 2.34, 2.49, 2.5, 2.66]}, "guest_off_its_site_Å": 1.46, "largest_move_of_a_host_atom_Å": 0.44, "percent_of_the_trapped_carrier_on_the_guest": 57}}}, "HSE06": {"moments_and_shares": "Hirshfeld's and Voronoi's, in our DFT code", "nearest_atoms_of_the_replaced_atom_Å": {"Si": [1.88, 1.88, 1.88, 1.89]}, "by_charge": {"+3": {"nearest_atoms_Å": {"C": [2.17, 2.17, 2.42, 2.42], "Si": [2.31, 2.43, 2.43, 2.48, 2.48, 2.67]}, "guest_off_its_site_Å": 1.54, "largest_move_of_a_host_atom_Å": 0.55, "the_cell's_moment_μB": 2, "moment_on_the_guest_μB": 0.61, "highest_filled_orbital": {"eV": 0.41, "percent_on_the_guest": 24}, "lowest_empty_orbital": {"eV": 1.79, "percent_on_the_guest": 20}}, "+2": {"nearest_atoms_Å": {"C": [2.18, 2.18, 2.42, 2.42], "Si": [2.24, 2.41, 2.42, 2.47, 2.47, 2.67]}, "guest_off_its_site_Å": 1.53, "largest_move_of_a_host_atom_Å": 0.45, "the_cell's_moment_μB": 1, "moment_on_the_guest_μB": 0.28, "highest_filled_orbital": {"eV": 0.72, "percent_on_the_guest": 21}, "lowest_empty_orbital": {"eV": 1.98, "percent_on_the_guest": 21}}, "+1": {"nearest_atoms_Å": {"C": [2.17, 2.18, 2.44, 2.44], "Si": [2.24, 2.36, 2.36, 2.48, 2.48, 2.67]}, "guest_off_its_site_Å": 1.49, "largest_move_of_a_host_atom_Å": 0.43, "the_cell's_moment_μB": 0, "highest_filled_orbital": {"eV": 0.91, "percent_on_the_guest": 20}, "lowest_empty_orbital": {"eV": 3.24, "percent_on_the_guest": 13}}, "0": {"nearest_atoms_Å": {"Si": [2.21, 2.33, 2.33, 2.51, 2.51, 2.66], "C": [2.21, 2.21, 2.45, 2.45]}, "guest_off_its_site_Å": 1.45, "largest_move_of_a_host_atom_Å": 0.44, "the_cell's_moment_μB": 1, "moment_on_the_guest_μB": 0.31, "highest_filled_orbital": {"eV": 2.45, "percent_on_the_guest": 27}, "lowest_empty_orbital": {"eV": 3.28, "percent_on_the_guest": 4}}, "-1": {"nearest_atoms_Å": {"C": [2.28, 2.29, 2.39, 2.39], "Si": [2.35, 2.35, 2.38, 2.54, 2.55, 2.78]}, "guest_off_its_site_Å": 1.38, "largest_move_of_a_host_atom_Å": 0.81, "the_cell's_moment_μB": 0, "highest_filled_orbital": {"eV": 2.22, "percent_on_the_guest": 13}, "lowest_empty_orbital": {"eV": 3.25, "percent_on_the_guest": 15}}}}, "DD-RSH-CAM": {"moments_and_shares": "Hirshfeld's and Voronoi's, in our DFT code", "nearest_atoms_of_the_replaced_atom_Å": {"Si": [1.88, 1.88, 1.88, 1.89]}, "by_charge": {"+4": {"nearest_atoms_Å": {"C": [2.16, 2.17, 2.38, 2.39], "Si": [2.45, 2.45, 2.45, 2.48, 2.49, 2.7]}, "guest_off_its_site_Å": 1.54, "largest_move_of_a_host_atom_Å": 0.82, "the_cell's_moment_μB": 1, "moment_on_the_guest_μB": 0.34, "highest_filled_orbital": {"eV": 0.36, "percent_on_the_guest": 25}, "lowest_empty_orbital": {"eV": 1.81, "percent_on_the_guest": 19}}, "+3": {"nearest_atoms_Å": {"C": [2.17, 2.17, 2.42, 2.42], "Si": [2.32, 2.44, 2.44, 2.48, 2.48, 2.67]}, "guest_off_its_site_Å": 1.54, "largest_move_of_a_host_atom_Å": 0.55, "the_cell's_moment_μB": 2, "moment_on_the_guest_μB": 0.59, "highest_filled_orbital": {"eV": 0.45, "percent_on_the_guest": 23}, "lowest_empty_orbital": {"eV": 2.06, "percent_on_the_guest": 19}}, "+2": {"nearest_atoms_Å": {"C": [2.18, 2.18, 2.42, 2.42], "Si": [2.24, 2.42, 2.42, 2.47, 2.47, 2.67]}, "guest_off_its_site_Å": 1.54, "largest_move_of_a_host_atom_Å": 0.45, "the_cell's_moment_μB": 1, "moment_on_the_guest_μB": 0.27, "highest_filled_orbital": {"eV": 0.75, "percent_on_the_guest": 20}, "lowest_empty_orbital": {"eV": 2.26, "percent_on_the_guest": 20}}, "+1": {"nearest_atoms_Å": {"C": [2.17, 2.18, 2.44, 2.44], "Si": [2.24, 2.37, 2.37, 2.48, 2.48, 2.67]}, "guest_off_its_site_Å": 1.49, "largest_move_of_a_host_atom_Å": 0.44, "the_cell's_moment_μB": 0, "highest_filled_orbital": {"eV": 0.94, "percent_on_the_guest": 19}, "lowest_empty_orbital": {"eV": 3.48, "percent_on_the_guest": 10}}, "0": {"nearest_atoms_Å": {"C": [2.2, 2.21, 2.45, 2.45], "Si": [2.23, 2.34, 2.34, 2.5, 2.5, 2.65]}, "guest_off_its_site_Å": 1.46, "largest_move_of_a_host_atom_Å": 0.44, "the_cell's_moment_μB": 1, "moment_on_the_guest_μB": 0.28, "highest_filled_orbital": {"eV": 2.48, "percent_on_the_guest": 24}, "lowest_empty_orbital": {"eV": 3.51, "percent_on_the_guest": 4}}, "-1": {"nearest_atoms_Å": {"C": [2.28, 2.28, 2.39, 2.39], "Si": [2.35, 2.36, 2.39, 2.54, 2.54, 2.77]}, "guest_off_its_site_Å": 1.39, "largest_move_of_a_host_atom_Å": 0.81, "the_cell's_moment_μB": 0, "highest_filled_orbital": {"eV": 2.22, "percent_on_the_guest": 12}, "lowest_empty_orbital": {"eV": 3.48, "percent_on_the_guest": 14}}}}}, "structure": {"host": {"relaxed_in": "r²SCAN", "relaxed_by": "our DFT code", "cell": {"a": 3.078, "c": 10.077}, "sites": [["Si", "2a", 0, 0, 0], ["Si", "2b", "1/3", "2/3", 0.2501], ["C", "2a", 0, 0, 0.1874], ["C", "2b", "1/3", "2/3", 0.4381]], "starting_structure": "a calculated one from the Alexandria database"}, "defect_in_r²SCAN": {"supercell_vectors_Å": [[0.0, 0.0, 10.077], [9.233, 5.331, 0.0], [0.0, 10.662, 0.0]], "the_16_nearest_atoms_from_the_guest_by_charge_Å": {"+3": [["C", -1.94, 0.7, 0.73], ["C", -0.37, -2.03, 0.73], ["Si", 1.36, 0.78, -1.68], ["Si", 1.29, -1.37, 1.53], ["Si", -0.54, 1.8, 1.53], ["C", 1.18, -1.09, -1.83], ["C", -0.36, 1.57, -1.83], ["Si", -2.02, 0.72, -1.27], ["Si", -0.39, -2.11, -1.27], ["Si", -1.99, -1.15, 1.4], ["C", -1.9, -1.1, -1.79], ["Si", 2.63, 1.52, 1.3], ["C", 2.76, -2.06, 0.71], ["C", -0.4, 3.42, 0.71], ["Si", 2.73, -2.0, -1.18], ["Si", -0.37, 3.37, -1.18]], "+2": [["C", -1.96, 0.69, 0.73], ["C", -0.38, -2.04, 0.73], ["Si", 1.43, 0.83, -1.49], ["Si", 1.26, -1.35, 1.53], ["Si", -0.54, 1.76, 1.54], ["C", 1.18, -1.09, -1.82], ["C", -0.35, 1.57, -1.83], ["Si", -2.01, 0.73, -1.27], ["Si", -0.37, -2.1, -1.27], ["Si", -1.99, -1.15, 1.39], ["C", -1.89, -1.09, -1.79], ["Si", 2.56, 1.48, 1.22], ["C", 2.74, -2.06, 0.72], ["C", -0.41, 3.4, 0.72], ["Si", 2.72, -2.0, -1.18], ["Si", -0.37, 3.35, -1.18]], "+1": [["C", 0.4, -2.04, 0.69], ["C", 1.97, 0.68, 0.69], ["Si", -1.41, 0.82, -1.51], ["Si", -1.29, -1.3, 1.47], ["Si", 0.48, 1.78, 1.46], ["C", -1.17, -1.1, -1.86], ["C", 0.37, 1.57, -1.86], ["Si", 0.39, -2.09, -1.3], ["Si", 2.01, 0.72, -1.29], ["Si", 2.01, -1.16, 1.34], ["C", 1.92, -1.1, -1.84], ["Si", -2.42, 1.4, 1.15], ["C", -2.75, -2.1, 0.67], ["C", 0.45, 3.44, 0.67], ["Si", -2.7, -2.01, -1.21], ["Si", 0.4, 3.35, -1.21]], "0": [["C", -2.0, 0.67, 0.68], ["Si", 1.39, 0.79, -1.54], ["C", -0.41, -2.08, 0.68], ["Si", -0.48, 1.73, 1.49], ["Si", 1.26, -1.29, 1.49], ["C", -0.39, 1.56, -1.86], ["C", 1.15, -1.13, -1.86], ["Si", -2.03, 0.7, -1.27], ["Si", -0.4, -2.12, -1.27], ["Si", -1.98, -1.15, 1.34], ["C", -1.93, -1.12, -1.83], ["Si", 2.37, 1.36, 1.13], ["C", -0.46, 3.41, 0.69], ["C", 2.73, -2.12, 0.69], ["Si", -0.41, 3.33, -1.2], ["Si", 2.68, -2.02, -1.2]]}}}, "notes": {"on all the methods": ["Charges from +5 to −3 were calculated, in a supercell of 96 atoms whose images lie 10.1 Å apart. There, at one mean-value k-point, away from Γ, VASP relaxed 182 defect structures with PBEsol, and then, with r²SCAN, the best at each charge that the defect held. A relaxation stops, often at its first step in the second functional, once it is predicted to gain under 4 meV more in the first or 8 meV in the second (16 after its first step), and that gain is counted. One that runs out of steps may have up to 50 meV left. The size correction (after Kumagai and Oba) uses a static permittivity of 9.8 to 10.4 by axis. Of the structures in PBEsol, 84 began from random distortions on the reported site, at charges of +4, +3, +2, +1, 0, −1 and −2. Where PBEsol left other forms near the best there, the lowest few were relaxed in r²SCAN too. That stage, with its finds carried to nearby charges, lowered the first supercell's own state by 0.07 eV at +1. Each of two sites of C had its own search through the charges. The numbers here are for the site C2, on which the defect costs least in r²SCAN, to within 0.05 eV, at a charge of 0.", "The levels on the other site are only for information, and are from r²SCAN's energies in the first supercell, counted from HSE06's valence-band top. On C1 it costs 0.28 eV more in mid-gap, and has (+4/+3) at 0.25 eV; (+3/+2) at 1.02 eV; (+2/+1) at 1.81 eV; (+1/0) at 2.56 eV.", "Only the nearest neighbours are listed, so longer bonds may be left out.", "An element's sites are numbered in the order in which the structure lists them.", "Every value leaves out spin–orbit coupling, which in r²SCAN hardly changes the host's gap.", "The host was relaxed with its symmetry kept. On a coarser k-mesh that both codes took, VASP's gap with the supercell's PAW files differs from our DFT code's in HSE06 by +0.004 eV (+0.1%), and in DD-RSH-CAM by +0.027 eV (+0.8%).", "DD-RSH-CAM's share of exact exchange comes from the electronic permittivity in r²SCAN, and wasn't made self-consistent. Fitted to the screening in the random-phase approximation on r²SCAN's bands, its inverse range is 1.45 Å⁻¹.", "The search can still miss a lower structure. In 91 settled defects of a random sample, twelve further random starting structures at each charge that they held lowered the least energy at some Fermi level by over 0.1 eV in 11, in r²SCAN's first supercell. The median of those falls was 0.4 eV (17% of the gap), and the largest 1.9 eV. Counting unstable charges too, 27 of 424 states fell by over 0.1 eV. This record's values include no such further random structures.", "At a charge of +1, the stage with random starts replaced the search's earlier state, for a gain of under 0.5 eV. That earlier state didn't go on to any larger supercell or hybrid, where it could be the lower. ", "To scale any error here, 0.1 eV is 3.2% of this crystal's gap in HSE06. The tests and other runs of ours that the methods' notes cite mostly used earlier builds of the programs."], "on r²SCAN": ["Aligned by the mean electrostatic potential, HSE06's valence-band top lies 0.48 eV below r²SCAN's, and its conduction-band bottom 0.05 eV above r²SCAN's, whose gap is 2.61 eV with the supercell's settings. Unless it is said below, a deep level stays put while those edges move, so its depth changes by that edge's shift.", "With r²SCAN, VASP also relaxed the states that are stable or nearly so in a larger supercell, of 184 atoms whose images lie 13.0 Å apart, and corrected them likewise. That changed their energies by −0.13 eV at +4, −0.05 eV at +3, +0.01 eV at +2, +0.02 eV at +1, +0.01 eV at 0, +0.02 eV at 0 with the electron trapped and −0.02 eV at −1. The results include those changes, while the structures are the first cell's. Any other charge takes the change of the nearest one that was repeated without a trapped carrier. Counting from the valence-band top, the first cell alone gave (+3/+2) at 0.56 eV; (+2/+1) at 1.06 eV; (+1/0) at 2.60 eV.", "At the level (+1/0) the electron is localised on a single Sc (one with 5 C neighbours). Its energy is taken from the orbital that it fills, in the distorted cell with that orbital empty, since r²SCAN would spread it out, and moves with the conduction-band bottom from r²SCAN to HSE06. It isn't known whether the defect can turn negative, since no starting structure put a second electron into the first one's distortion.", "At a charge of +1, it has 4 C at 2.19 to 2.46 Å and 5 Si at 2.22 to 2.50 Å, where C had 4 Si at 1.89 Å (of which 1 Si is now 3.03 Å away), and lies 1.5 Å off the site. At a charge of +2, with one unpaired electron and 41% of the atoms' spin on one Sc, it has 4 C at 2.20 to 2.43 Å and 5 Si at 2.22 to 2.49 Å, where C had 4 Si at 1.89 Å (of which 1 Si is now 3.19 Å away), and lies 1.5 Å off the site. At a charge of +3, with two unpaired electrons and 47% of the atoms' spin on one Sc, it has 4 C at 2.19 to 2.43 Å and 5 Si at 2.30 to 2.49 Å, where C had 4 Si at 1.89 Å (of which 1 Si is now 3.31 Å away), and lies 1.5 Å off the site. At a charge of 0 the defect has the localised electron. 57% of its orbital is on one Sc. The Sc's 5 bonds to C, of 2.19 to 2.88 Å, lengthen by between 0.00 and 2.03 Å. The Sc moves 2.32 Å relative to those neighbours. Two other bonds of 1.98 Å, each between one C and one Si, shorten by between 0.15 and 0.21 Å.", "Where Sc has a partly filled d or f shell, its levels are less sure, since r²SCAN misplaces such a shell.", "These further numbers aren't settled. The distortion that traps the electron costs 0.32 eV, so that its light would peak at 2.28 eV.", "With the Fermi level at the valence-band top, the formation energy is 20.26 eV at a charge of −3. By these runs that charge is never stable, and in a larger cell the defect may not keep it.", "The supercell's shape and volume were held, and the strain around this Sc reaches its images, so the formation energies may be too high or too low.", "The size correction reaches 4.6 eV in the first supercell, so the energy at a charge of +5, +4 and +3 is less sure. HSE06 often makes so wide a gap too narrow, by a few tenths of an eV or, in the widest, by over 2 eV, so levels may lie further from one edge or both than is given, and one just inside the true gap may be missed. The edges' error also passes into the formation energies of charged states, and of those with a shallow or localised carrier.", "The chemical potentials rest on energies at 0 K in r²SCAN, by our DFT code, of the elements, the host and any competing phases, each relaxed within its symmetry and searched for lower magnetic states in small cells. Those phases were picked from lists of known and predicted crystals by earlier calculations and learned potentials' estimates, so one may have been missed. Unmeasured cells that seem to be only the host with a little of the guest weren't counted.", "The formation energy depends only on the difference between the two chemical potentials, and other pairs may give the same."], "on HSE06": ["Our DFT code then relaxed the perfect cell and twelve of the defect's structures in HSE06, on the same lattice. The perfect cell's atoms hardly moved. The valence-band top and the gap of 3.14 eV are HSE06's by our DFT code for the crystal's own cell, whose atoms were relaxed likewise, but on a k-mesh and with its symmetry kept. That hardly changed the gap.", "At each structure's end our DFT code searched for a lower electronic state, with the net spin free. The atoms were held in that search, so it can miss a state that is lower only once they have moved. For the states that count it found none more than 0.03 eV lower.", "With r²SCAN, VASP also relaxed the states that are stable or nearly so in a larger supercell, of 184 atoms whose images lie 13.0 Å apart, and corrected them likewise. That changed their energies by −0.13 eV at +4, −0.05 eV at +3, +0.01 eV at +2, +0.02 eV at +1, +0.02 eV at 0 and −0.02 eV at −1. HSE06 wasn't run in that cell, and its energies at those charges are given the same changes. Any other charge takes the change of the nearest one that was repeated without a trapped carrier. Where its own electron is spread and not trapped, that state takes the change of the one without it.", "As the Fermi level rises through the gap, the defect's charge goes from +3 to +2, then +1, then 0, then −1. (+3/+2) lies 0.50 eV above the valence-band top and 2.64 eV below the conduction-band bottom. (+2/+1) lies 0.95 eV above the valence-band top and 2.19 eV below the conduction-band bottom. (+1/0) lies 2.75 eV above the valence-band top and 0.39 eV below the conduction-band bottom. (0/−1) lies 2.94 eV above the valence-band top and 0.20 eV below the conduction-band bottom.", "Counting from the valence-band top, the study from r²SCAN's energies, in the same gap, has (+3/+2) at 0.62 eV; (+2/+1) at 1.07 eV; (+1/0) at 2.60 eV. That study's energy at a charge of 0 isn't plain r²SCAN's, whose self-interaction tends to spread a carrier. The trapped electron's energy is taken from its orbital, as calculated in the same structure without that carrier.", "At a charge of −1, it has 4 C at 2.28 to 2.39 Å and 6 Si at 2.35 to 2.78 Å, where C had 4 Si at 1.89 Å (of which 1 Si is now 2.90 Å away), and lies 1.4 Å off the site, and one Si atom has moved 0.8 Å away from the defect's site. At a charge of 0, with one unpaired electron and 31% of the atoms' spin on one Sc, it has 6 Si at 2.21 to 2.66 Å and 4 C at 2.21 to 2.45 Å, where C had 4 Si at 1.89 Å (of which 1 Si is now 2.95 Å away), and lies 1.4 Å off the site. At a charge of +1, it has 4 C at 2.17 to 2.44 Å and 5 Si at 2.24 to 2.48 Å, where C had 4 Si at 1.89 Å (of which 1 Si is now 3.04 Å away), and lies 1.5 Å off the site. At a charge of +2, with one unpaired electron and 60% of the atoms' spin on one Sc and two Si, it has 4 C at 2.18 to 2.42 Å and 5 Si at 2.24 to 2.47 Å, where C had 4 Si at 1.89 Å (of which 1 Si is now 3.20 Å away), and lies 1.5 Å off the site. At a charge of +3, with two unpaired electrons, it has 4 C at 2.17 to 2.42 Å and 5 Si at 2.31 to 2.48 Å, where C had 4 Si at 1.89 Å (of which 1 Si is now 3.31 Å away), and lies 1.5 Å off the site.", "The defect's own relaxation in HSE06 gained 0.02 eV at +5, 0.02 eV at +4, 0.02 eV at +3, 0.02 eV at +2, 0.02 eV at +1, 0.01 eV at 0, 0.01 eV at −1, 0.01 eV at −2 and 0.01 eV at −3. With self-interaction taken out, the study in r²SCAN traps an electron 0.54 eV from the conduction-band bottom, at a charge of 0. Methods can differ by half an eV or more on such a carrier, even on one structure.", "At a charge of −1 the defect can capture a hole from the valence-band top, which frees 2.94 eV. The atoms then move, by 2.9 amu^½ Å in mass-weighted distance, and give 0.50 eV to phonons, so the emission peaks at 2.44 eV. Of that relaxation, 0.09 eV is the correction for the cell's size, mostly for the ions' polarisation beyond it. The motion and its forces are only those within the cell. By the forces that set off that motion, the phonons' mean energy is 46 meV, and so the Huang–Rhys factor is 11. That makes the band 0.36 eV wide at half its height in the cold, and 0.42 eV at 300 K. The two states' parabolas cross 3.0 eV up, which is the classical barrier to capture without light. Any error in HSE06's gap passes into these energies. Stiff modes rule the phonons' mean energy, so the Huang–Rhys factor is a lower bound. This hybrid's light, as it's calculated here, wasn't checked against measurement.", "Where Sc has a partly filled d or f shell, its levels are less sure, since its starting structures and spins come from semilocal functionals, and a hybrid too can misplace such a shell.", "No starting structure put a second electron into the first one's distortion, so a state with two may lie lower than any here, which would deepen its level or add one.", "The charge 0 is stable by only 0.09 eV, which is within this method's error, so it may not be stable at all. HSE06 often makes so wide a gap too narrow, by a few tenths of an eV or, in the widest, by over 2 eV, so levels may lie further from one edge or both than is given, and one just inside the true gap may be missed."], "on DD-RSH-CAM": ["Our DFT code then relaxed the perfect cell and twelve of the defect's structures in DD-RSH-CAM, on the same lattice. The perfect cell's atoms hardly moved. The valence-band top and the gap of 3.34 eV are DD-RSH-CAM's by our DFT code for the crystal's own cell, whose atoms were relaxed likewise, but on a k-mesh and with its symmetry kept. That hardly changed the gap. DD-RSH-CAM's share of exact exchange falls from 100% at short range to 15% at long range, which is the inverse of the crystal's electronic permittivity, and is half way between at 0.3 Å.", "At each structure's end our DFT code searched for a lower electronic state, with the net spin free. The atoms were held in that search, so it can miss a state that is lower only once they have moved. For the states that count it found none more than 0.03 eV lower.", "With r²SCAN, VASP also relaxed the states that are stable or nearly so in a larger supercell, of 184 atoms whose images lie 13.0 Å apart, and corrected them likewise. That changed their energies by −0.13 eV at +4, −0.05 eV at +3, +0.01 eV at +2, +0.02 eV at +1, +0.02 eV at 0 and −0.02 eV at −1. DD-RSH-CAM wasn't run in that cell, and its energies at those charges are given the same changes. Any other charge takes the change of the nearest one that was repeated without a trapped carrier. Where its own electron is spread and not trapped, that state takes the change of the one without it.", "As the Fermi level rises through the gap, the defect's charge goes from +4 to +3, then +2, then +1, then 0, then −1. (+4/+3) lies 0.11 eV above the valence-band top and 3.23 eV below the conduction-band bottom. (+3/+2) lies 0.66 eV above the valence-band top and 2.68 eV below the conduction-band bottom. (+2/+1) lies 1.10 eV above the valence-band top and 2.24 eV below the conduction-band bottom. (+1/0) lies 2.89 eV above the valence-band top and 0.45 eV below the conduction-band bottom. (0/−1) lies 3.02 eV above the valence-band top and 0.31 eV below the conduction-band bottom.", "Counting from the valence-band top, the study from r²SCAN's energies, in HSE06's gap of 3.1 eV, has (+3/+2) at 0.62 eV; (+2/+1) at 1.07 eV; (+1/0) at 2.60 eV. That puts (+3/+2) 2.52 eV, (+2/+1) 2.06 eV and (+1/0) 0.54 eV below HSE06's conduction-band bottom. That study's energy at a charge of 0 isn't plain r²SCAN's, whose self-interaction tends to spread a carrier. The trapped electron's energy is taken from its orbital, as calculated in the same structure without that carrier.", "At a charge of −1, it has 4 C at 2.28 to 2.39 Å and 6 Si at 2.35 to 2.77 Å, where C had 4 Si at 1.89 Å (of which 1 Si is now 2.91 Å away), and lies 1.4 Å off the site, and one Si atom has moved 0.8 Å away from the defect's site. At a charge of 0, with one unpaired electron, it has 4 C at 2.20 to 2.45 Å and 6 Si at 2.23 to 2.65 Å, where C had 4 Si at 1.89 Å (of which 1 Si is now 2.97 Å away), and lies 1.5 Å off the site. At a charge of +1, it has 4 C at 2.17 to 2.44 Å and 5 Si at 2.24 to 2.48 Å, where C had 4 Si at 1.89 Å (of which 1 Si is now 3.04 Å away), and lies 1.5 Å off the site. At a charge of +2, with one unpaired electron and 59% of the atoms' spin on one Sc and two Si, it has 4 C at 2.18 to 2.42 Å and 5 Si at 2.24 to 2.47 Å, where C had 4 Si at 1.89 Å (of which 1 Si is now 3.21 Å away), and lies 1.5 Å off the site. At a charge of +3, with two unpaired electrons, it has 4 C at 2.17 to 2.42 Å and 5 Si at 2.32 to 2.48 Å, where C had 4 Si at 1.89 Å (of which 1 Si is now 3.31 Å away), and lies 1.5 Å off the site.", "The defect's own relaxation in DD-RSH-CAM gained 0.02 eV at +5, 0.02 eV at +4, 0.02 eV at +3, 0.03 eV at +2, 0.03 eV at +1, 0.01 eV at 0, 0.01 eV at −1, 0.01 eV at −2 and 0.02 eV at −3. With self-interaction taken out, the study in r²SCAN traps an electron 0.54 eV from the conduction-band bottom, at a charge of 0. Methods can differ by half an eV or more on such a carrier, even on one structure.", "At a charge of −1 the defect can capture a hole from the valence-band top, which frees 3.02 eV. The atoms then move, by 2.8 amu^½ Å in mass-weighted distance, and give 0.45 eV to phonons, so the emission peaks at 2.57 eV. Of that relaxation, 0.09 eV is the correction for the cell's size, mostly for the ions' polarisation beyond it. The motion and its forces are only those within the cell. By the forces that set off that motion, the phonons' mean energy is 46 meV, and so the Huang–Rhys factor is 9.8. That makes the band 0.34 eV wide at half its height in the cold, and 0.40 eV at 300 K. The two states' parabolas cross 3.6 eV up, which is the classical barrier to capture without light. Any error in DD-RSH-CAM's gap passes into these energies. Stiff modes rule the phonons' mean energy, so the Huang–Rhys factor is a lower bound. This hybrid's light, as it's calculated here, wasn't checked against measurement.", "Where Sc has a partly filled d or f shell, its levels are less sure, since its starting structures and spins come from semilocal functionals, and a hybrid too can misplace such a shell. That near the valence-band top, and at so high a charge, (+4/+3) may not lie in the gap at all, given the error of the correction for the cell's size.", "No starting structure put a second electron into the first one's distortion, so a state with two may lie lower than any here, which would deepen its level or add one.", "The charge 0 is stable by only 0.06 eV, which is within this method's error, so it may not be stable at all."]}, "run_times": ["HSE06 single point, with a search for lower states, in our DFT code (96 atoms): 147 s on 8 vCPUs (AMD EPYC).", "HSE06 relaxation, with a search for lower states, in our DFT code (96 atoms): 65 s on 8 vCPUs (AMD EPYC).", "HSE06 band edges of the host in our DFT code, 2 runs (8 atoms): 6 to 9 s each on 16 vCPUs (AMD EPYC).", "HSE06 relaxation of the host's own cell in our DFT code (8 atoms): 11 s on 8 vCPUs (AMD EPYC).", "HSE06 relaxation, with a search for lower states, in our DFT code, 12 runs (96 atoms): 12 to 22 s each on one H200.", "DD-RSH-CAM single point, with a search for lower states, in our DFT code (96 atoms): 237 s on 8 vCPUs (AMD EPYC).", "DD-RSH-CAM relaxation, with a search for lower states, in our DFT code (96 atoms): 75 s on 8 vCPUs (AMD EPYC).", "DD-RSH-CAM band edges of the host in our DFT code, 2 runs (8 atoms): 7 to 9 s each on 16 vCPUs (AMD EPYC).", "DD-RSH-CAM relaxation of the host's own cell in our DFT code (8 atoms): 19 s on 8 vCPUs (AMD EPYC).", "DD-RSH-CAM relaxation, with a search for lower states, in our DFT code, 12 runs (96 atoms): 20 to 39 s each on one H200.", "HSE06 single point, with a search for lower states, in our DFT code (96 atoms): 17 s on one H200.", "DD-RSH-CAM single point, with a search for lower states, in our DFT code (96 atoms): 20 s on one H200.", "HSE06 single point of a reference in our DFT code, 2 runs (2 to 4 atoms): 16 to 38 s each on 8 vCPUs (AMD EPYC, Intel Xeon).", "r²SCAN single point, with a search for lower states, in our DFT code, 5 runs (96 atoms): 39 to 87 s each on 8 vCPUs (AMD EPYC, Intel Xeon).", "r²SCAN single point of a reference in our DFT code, 2 runs (2 to 4 atoms): 4 to 13 s each on 8 vCPUs (AMD EPYC).", "G₀W₀ of the host in our DFT code (8 atoms): 7 s on 16 vCPUs (AMD EPYC).", "G₀W₀ of a doped supercell in our DFT code (96 atoms): 34 s on 16 vCPUs (AMD EPYC)."]}